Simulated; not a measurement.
{"formula": "LiIO3", "space_group": "Pna2_1", "property": "electric field gradients and quadrupole couplings", "method": {"name": "r²SCAN", "program": "dft", "known_error": "In our tests on 74 crystals, 83 quadrupole couplings of various elements lay typically 10% from the measured ones, and within 25% four times in five, though small ones can be far off."}, "notes": ["The gradients are for atoms at rest. Vzz is the tensor's principal value of largest size. A coupling is the size of eQVzz/h, for the isotope's tabulated quadrupole moment Q (Stone, IAEA, INDC(NDS)-0833, 2021). A site's number counts its element's sites in the structure's order.", "Spin–orbit coupling is left out, which can move the gradients at and beside I. In our tests it moved some heavy elements' by next to nothing, and Bi's in Bi₂Se₃ by over half.", "The remaining notes are on the crystal's structure and ground state.", "The gap in r²SCAN is typically 20 to 30% too narrow, by our tests."], "structure": {"cell": {"a": 9.383, "b": 5.813, "c": 5.224}, "sites": [["Li", "4a", 0.0182, 0.0813, 0], ["I", "4a", 0.1808, 0.5727, 0.0411], ["O", "4a", 0.0763, 0.3515, 0.1978], ["O", "4a", 0.1225, 0.8249, 0.2139], ["O", "4a", 0.1522, 0.0274, 0.7043]], "relaxed_in": "r²SCAN", "starting_structure": "a calculated one from the Materials Project"}, "values": {"sites": {"Li": {"Vzz_1e21_V_per_m2": 0.069, "asymmetry": 0.65, "isotope": "7Li", "quadrupole_coupling_size_MHz": 0.067, "highest_NQR_line_MHz": 0.036}, "I": {"Vzz_1e21_V_per_m2": -53.3, "asymmetry": 0.06, "Vzz_axis": "along c", "isotope": "127I", "quadrupole_coupling_size_MHz": 886, "highest_NQR_line_MHz": 266}, "O1": {"Vzz_1e21_V_per_m2": 14.1, "asymmetry": 0.13, "isotope": "17O", "quadrupole_coupling_size_MHz": 8.75, "highest_NQR_line_MHz": 2.62}, "O2": {"Vzz_1e21_V_per_m2": 14.2, "asymmetry": 0.14, "isotope": "17O", "quadrupole_coupling_size_MHz": 8.76, "highest_NQR_line_MHz": 2.62}, "O3": {"Vzz_1e21_V_per_m2": 14.2, "asymmetry": 0.12, "isotope": "17O", "quadrupole_coupling_size_MHz": 8.78, "highest_NQR_line_MHz": 2.63}}}, "ground_state": {"method": "r²SCAN", "program": "dft", "energy_above_hull_meV_per_atom": 0, "magnetic_order": "none"}, "notes_on_the_results": {"notes": ["Among the atoms of I, Vzz lies along 4 different directions.", "By Löwdin's projections, I's p orbital along the axis of Vzz holds 1.18 electrons, and the two across it 0.84 each on average. These counts move charge from anions to cations, so they compare only between sites with like neighbours, and to about 0.03 electron. In our tests such counts followed large changes of a gradient, but not always those of about 10%."]}, "run_times": {"this_property": ["r²SCAN single point with electric field gradients (20 atoms, 144 k-points): 25 s on 4 vCPUs (AMD EPYC).", "r²SCAN single point (20 atoms, 144 k-points): 43 s on 4 vCPUs (AMD EPYC).", "Together these used 4.5 vCPU-minutes."]}}